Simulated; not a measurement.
{"material": "amorphous B₄₁Al₄₀Si₁₉ oxide", "family": "silicate glasses and oxynitrides", "design": {"base": "B", "second": "Si", "second_percent": 19, "third": "Al", "third_percent": 40, "fourth": null, "fourth_percent": 0, "nitrogen": 0}, "nominal_atomic_percent": {"Al": 15.41, "B": 15.8, "O": 61.46, "Si": 7.32}, "method": "One cell of this glass, which learned potentials quenched from the melt and DFT then relaxed. One cell's values scatter about the glass's. Springs kept the hot anions from pairing. So fast a quench leaves more disorder than a real glass has, and the composition may really crystallise or unmix. VASP then calculated the cells in r²SCAN+rVV10 at one k-point, without spin. A cell counts as relaxed if no force is over 0.15 eV/Å. A learned potential proposes how the ions follow a strain or a field, and directions in which it slides are pinned. That can leave one cell's modulus a fifth too high. The moduli are Voigt's averages, an upper bound. Neighbours are counted within 1.32 times the cation's usual distance to its three nearest anions, and their means are over the cations. The mean bond length averages each kind of bond's median. The formation energy is from the elements' crystals and molecules, whose runs had their own cutoff and k-meshes, with no correction. The electrons' responses are plain r²SCAN's. The spectrum is of independent electrons on a finer mesh, with the empty bands raised by HSE06's shift. Tauc's line is fitted where α is 30,000 to 200,000 per cm, and no gap is given where it ends well below the cells' lowest transitions. The index is at 633 nm, from ε∞ in a finite field, with that spectrum's dispersion.", "check_against_measurements": {"summary": "Against measurements on dense films and bulk glasses of oxides and oxynitrides, this method's mean error, and its root-mean-square error in a change, were: density 1% low and 5% (45 cases); Young's modulus 18% low and 21% (29 cases); index 1% high and 3% (34 cases); dielectric constant κ 3% low and 37% (76 cases); Tauc gap 13% low and 23% (31 cases, and 1 with no value). Over amorphous materials of all sorts, they were 1% high and 2% for 50 bond lengths, and 1% high and 13% for 53 coordination numbers. No formation energy or thermal conductivity was compared.", "properties": {"density": {"bar": "met", "least_change_taken_as_resolved": "12%"}, "Young's modulus": {"bar": "missed, with an error in a change of 21% (23% among films), against a bar of 11% and 64% for predicting no change", "least_change_taken_as_resolved": "26%"}, "refractive index": {"bar": "missed, with an error in a change of 4.1% among films, against a bar of 3.5% and 19% for predicting no change", "least_change_taken_as_resolved": "7%"}, "dielectric constant κ": {"bar": "missed, with an error in a change of 37% (45% among films), against a bar of 15% and 90% for predicting no change", "least_change_taken_as_resolved": "57%"}, "Tauc gap": {"bar": "missed, with an error in a change of 23%, against a bar of 9% and 39% for predicting no change", "least_change_taken_as_resolved": "26%"}, "mean bond length": {"bar": "missed, with an error in a change of 2.7% among films, against a bar of 2% and 22% for predicting no change", "least_change_taken_as_resolved": "4%"}, "mean coordination number": {"bar": "missed, with an error in a change of 13% (15% among films), against a bar of 10% and 69% for predicting no change", "least_change_taken_as_resolved": "17%"}}}, "atoms_in_the_cell": {"Al": 16, "B": 16, "O": 62, "Si": 7}, "density_g_per_cm3": 2.251, "youngs_modulus_gpa": 54.635, "mean_coordination": 3.667, "mean_bond_length_angstrom": 1.606, "formation_energy_ev_per_atom": -2.858, "static_dielectric_constant": 4.669, "refractive_index": 1.508, "tauc_gap_ev": 6.925, "bulk_modulus_gpa": 34.914, "shear_modulus_gpa": 22.044, "electronic_dielectric_constant": 2.248, "hse06_gap_between_levels_at_gamma_ev": 6.019, "failures": [], "structure_from_the_learned_potential": {"cubic_cell_side_angstrom": 10.944, "positions_angstrom": {"Al": [[9.537, 6.817, 3.731], [0.273, 9.658, 5.896], [2.389, 5.604, 0.193], [3.936, 5.223, 5.495], [1.405, 8.321, 9.455], [2.751, 8.981, 6.87], [6.891, 2.855, 3.353], [4.904, 0.868, 2.088], [1.594, 2.717, 3.895], [6.766, 5.398, 4.535], [9.859, 10.174, 8.494], [8.267, 0.159, 6.088], [9.227, 5.536, 6.439], [10.407, 2.487, 5.89], [0.229, 0.708, 2.881], [1.785, 7.354, 4.236]], "B": [[8.213, 3.602, 10.202], [0.895, 3.156, 1.12], [10.593, 3.069, 9.952], [6.819, 7.679, 0.814], [2.466, 10.554, 1.515], [4.226, 2.65, 4.115], [10.343, 7.647, 7.524], [5.324, 9.089, 2.545], [0.412, 4.967, 4.83], [6.415, 2.503, 8.869], [6.07, 1.043, 10.777], [8.47, 0.608, 3.24], [1.234, 2.483, 8.215], [9.89, 9.69, 3.41], [5.686, 6.684, 7.023], [4.561, 7.151, 3.738]], "O": [[7.048, 6.353, 0.991], [4.385, 9.34, 6.703], [5.295, 2.078, 3.412], [1.463, 7.357, 10.914], [7.137, 4.505, 2.823], [8.39, 4.173, 0.477], [7.03, 3.555, 5.034], [4.364, 8.422, 3.331], [6.987, 3.499, 9.618], [0.14, 1.787, 4.419], [2.929, 5.41, 9.525], [9.296, 3.117, 9.51], [3.328, 6.563, 1.314], [6.359, 2.551, 7.483], [5.742, 1.813, 0.875], [0.771, 2.368, 6.96], [10.833, 2.742, 0.303], [5.536, 10.378, 2.764], [7.428, 8.267, 10.692], [9.518, 10.844, 2.55], [9.373, 8.489, 3.342], [2.207, 9.864, 9.508], [0.673, 3.365, 9.097], [10.346, 4.33, 5.554], [5.918, 1.404, 9.447], [3.288, 0.671, 1.56], [5.851, 9.326, 8.877], [0.041, 0.334, 9.153], [5.706, 6.495, 3.707], [6.474, 7.766, 6.821], [10.31, 8.184, 6.3], [9.308, 5.84, 2.331], [1.163, 10.632, 1.869], [4.815, 6.627, 8.075], [10.022, 6.368, 7.731], [9.827, 10.608, 6.747], [6.854, 10.408, 6.701], [1.546, 10.32, 7.125], [10.728, 8.514, 8.627], [2.393, 7.614, 8.098], [8.146, 4.462, 7.193], [10.914, 10.142, 4.205], [6.526, 10.72, 0.068], [3.085, 1.954, 4.209], [3.417, 6.572, 4.419], [8.115, 1.805, 2.774], [5.999, 8.356, 1.627], [1.652, 4.245, 0.944], [8.107, 0.041, 4.389], [2.98, 9.308, 1.126], [2.889, 5.315, 6.854], [1.793, 8.583, 5.452], [4.416, 3.896, 4.559], [0.992, 2.373, 2.269], [2.221, 1.588, 8.639], [8.39, 6.145, 4.961], [1.518, 4.352, 4.428], [5.635, 5.652, 6.086], [0.228, 6.312, 4.524], [8.331, 10.174, 9.167], [1.385, 7.781, 2.64], [8.687, 2.005, 6.283]], "Si": [[7.038, 9.637, 9.925], [2.347, 7.851, 1.364], [3.258, 6.151, 8.175], [1.556, 0.114, 8.665], [5.889, 9.276, 7.265], [7.504, 3.173, 6.553], [8.003, 5.245, 1.614]]}}, "structure_relaxed_by_dft": {"cubic_cell_side_angstrom": 10.977, "positions_angstrom": {"Al": [[9.564, 6.848, 3.754], [0.274, 9.693, 5.912], [2.397, 5.623, 0.189], [3.951, 5.242, 5.507], [1.422, 8.348, 9.477], [2.754, 9.006, 6.874], [6.905, 2.873, 3.377], [4.943, 0.869, 2.101], [1.592, 2.731, 3.912], [6.791, 5.424, 4.555], [9.898, 10.194, 8.512], [8.296, 0.159, 6.113], [9.256, 5.55, 6.455], [10.421, 2.501, 5.895], [0.241, 0.719, 2.891], [1.782, 7.367, 4.251]], "B": [[8.23, 3.623, 10.244], [0.897, 3.176, 1.128], [10.617, 3.077, 9.992], [6.821, 7.7, 0.826], [2.494, 10.588, 1.525], [4.227, 2.655, 4.128], [10.383, 7.671, 7.534], [5.354, 9.124, 2.576], [0.4, 4.984, 4.84], [6.444, 2.506, 8.901], [6.111, 1.024, 10.803], [8.506, 0.609, 3.267], [1.22, 2.486, 8.229], [9.931, 9.727, 3.429], [5.701, 6.707, 7.041], [4.572, 7.169, 3.755]], "O": [[7.075, 6.386, 1.051], [4.392, 9.358, 6.713], [5.303, 2.103, 3.409], [1.475, 7.385, 10.942], [7.17, 4.518, 2.848], [8.407, 4.211, 0.481], [7.032, 3.573, 5.053], [4.388, 8.448, 3.353], [7.002, 3.5, 9.666], [0.131, 1.802, 4.426], [2.927, 5.457, 9.55], [9.316, 3.127, 9.553], [3.336, 6.582, 1.316], [6.385, 2.571, 7.512], [5.785, 1.792, 0.874], [0.736, 2.39, 6.979], [10.859, 2.761, 0.315], [5.567, 10.418, 2.802], [7.396, 8.256, 10.699], [9.561, 10.889, 2.566], [9.42, 8.52, 3.361], [2.217, 9.896, 9.532], [0.671, 3.354, 9.138], [10.36, 4.342, 5.56], [5.966, 1.389, 9.47], [3.335, 0.66, 1.557], [5.854, 9.368, 8.888], [0.042, 0.329, 9.171], [5.71, 6.494, 3.722], [6.491, 7.795, 6.843], [10.329, 8.228, 6.314], [9.34, 5.855, 2.363], [1.19, 10.679, 1.886], [4.822, 6.649, 8.09], [10.073, 6.384, 7.732], [9.862, 10.65, 6.77], [6.872, 10.44, 6.708], [1.548, 10.343, 7.141], [10.78, 8.538, 8.641], [2.401, 7.648, 8.109], [8.171, 4.477, 7.203], [10.96, 10.185, 4.223], [6.582, 10.734, 0.054], [3.082, 1.957, 4.216], [3.422, 6.592, 4.434], [8.129, 1.811, 2.826], [6.023, 8.402, 1.645], [1.649, 4.274, 0.947], [8.173, 0.021, 4.415], [2.991, 9.329, 1.13], [2.898, 5.351, 6.862], [1.785, 8.595, 5.471], [4.41, 3.899, 4.589], [0.995, 2.388, 2.281], [2.222, 1.586, 8.63], [8.415, 6.168, 4.982], [1.509, 4.367, 4.44], [5.657, 5.671, 6.101], [0.224, 6.335, 4.538], [8.366, 10.133, 9.173], [1.404, 7.805, 2.653], [8.703, 2.012, 6.287]], "Si": [[7.055, 9.64, 9.934], [2.353, 7.873, 1.365], [3.259, 6.183, 8.19], [1.561, 0.111, 8.682], [5.901, 9.309, 7.271], [7.523, 3.187, 6.568], [8.033, 5.264, 1.637]]}}, "run_times": ["melt and quench on the learned potential PET-MAD-S 1.6 (with VASP's single points, to correct its pressure), 6 runs (99 to 101 atoms): 6,199 to 8,592 s each on 4 vCPUs (AMD EPYC).", "r²SCAN+rVV10 relaxation in VASP, 6 runs (99 to 101 atoms): 254 to 431 s each on 16 vCPUs (AMD EPYC, Intel Xeon).", "r²SCAN response to a field in VASP, 4 runs (99 to 101 atoms): 436 to 1,701 s each on 16 vCPUs (AMD EPYC, Intel Xeon).", "r²SCAN+rVV10 force constants in VASP, 4 runs (99 to 101 atoms): 443 to 1,236 s each on 16 vCPUs (AMD EPYC, Intel Xeon).", "r²SCAN+rVV10 elastic constants in VASP, 6 runs (99 to 101 atoms): 552 to 971 s each on 16 vCPUs (AMD EPYC, Intel Xeon).", "HSE06 levels in VASP, 4 runs (99 to 101 atoms): 74 to 173 s each on 16 vCPUs (AMD EPYC, Intel Xeon).", "r²SCAN optical spectrum in VASP, 4 runs (99 to 101 atoms): 297 to 884 s each on 16 vCPUs (AMD EPYC, Intel Xeon).", "r²SCAN response to a field in VASP (again, by damped steps, as the Born charges had missed their sum rule) (101 atoms): 1,080 s on 16 vCPUs (Intel Xeon)."]}